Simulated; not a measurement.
{"film": "Ni", "face": "Ni(111)", "precursor": "Ni(acac)2", "co_reactants": ["H2"], "abbreviations": {"Hacac": "acetylacetone (enol), C5H8O2", "acac": "acetylacetonate, C5H7O2"}, "about": "A calculated cycle of thermal atomic layer deposition (ALD), in growth on one face of the film itself, so it says nothing of nucleation on another material. Its values are calculated, and use a measurement only where they say so. The precursor and the process may never have been tried, and volatility wasn't calculated. * marks an adsorbed species, (g) a gas and (s) a solid. Formulas show which atoms are joined, and no multiple bonds.", "caveat": "In rev-vdW-DF2's tests of this slab with Cl, CO and an adatom, a finer k-mesh than the energies' moved an energy of adsorption by up to 0.01 eV (0.8%), a wider cell (where the site was the same) by 0.007 eV (0.4%), and more held layers by 0.01 eV (0.6%), where the percentages are of those energies' mean size. r²SCAN+rVV10 makes the clean slab a stronger magnet than rev-vdW-DF2 does (0.81 μB an atom against 0.65), and can stand apart on it: counted from CH₄ and H₂, it puts a C atom 0.48 eV higher, against at most 0.13 on the pure metals without spin.", "series": ["Thermal ALD on Ni(111) with H2, in which the metal's precursor changes", "Thermal ALD on Ni(111) from Ni(acac)2, in which the co-reactant changes", "Thermal ALD from Ni(acac)2 and H2, in which the film or its face changes"], "conditions": "Ni(acac)2 at 10 Pa for 2 s, then H2 at 100 Pa for 10 s, each followed by 5 s in vacuum.", "method": {"slab": "The slab was cut from the crystal at rev-vdW-DF2's lattice (a = 3.497 Å), and is 6.1 Å thick, with its lowest 50% of atoms held. It's a magnet in rev-vdW-DF2, with up to 0.7 μB on an atom, and the learned potentials that proposed its structures take no spin.", "dft": "Plane-wave PAW DFT in our DFT code. Each adsorbed fragment and each step was calculated alone on a slab about 11 to 14 Å wide. Learned potentials proposed poses and paths, and rev-vdW-DF2 gave the structures and the adsorbates' harmonic vibrations. r²SCAN+rVV10, optB88-vdW and RPBE are single points on those. optB88-vdW is close kin to rev-vdW-DF2, so their agreement shows little. RPBE has no dispersion, and can leave a molecule unbound on those structures, which acts as a false barrier to its landing, so its kinetics means little for bulky precursors.", "network": "The steps were listed by rule: the loss of each ligand, the scissions of small fragments, chosen transfers of H and of ligands, and the ways to volatile products. A step outside that list may be faster. A metal complex or silane that any of our cycles doses is taken only in the pose in which it lands, even where a step makes it on the face. Some have a form that is lower by 0.2 to about 2 eV, so such a step can be far too slow. A larger ligand breaks down only by the one or two routes that a rough search with the learned potential PET-MAD found easiest, and takes H in one order. That choice matters: for one Ru precursor, adding other cycles' carbon fragments cut the growth 7 to 600 times, and the precursor's own deposition thousands of times.", "rates": "Harmonic transition-state theory, on the adsorbates' own modes less a saddle's lowest, with those under 50 cm⁻¹ raised to that, and ideal gases with their full entropy. There's no tunnelling, and equivalent paths count once. Diffusion and a molecule's landing in its adsorbed state are assumed to have no barrier. An atom joins or leaves a solid, with no barrier, as a bare adatom. On a flat face a lone one usually lies well above the solid, so the last ligand may leave more easily at a real step or island. A metal atom can also do so with one of the face's O, as at a kink, and in a further run with one halogen. Either can give etching, which may or may not be real. Where DFT's layers of a compound film's own elements, or of Al or Zn, gather into islands, atoms also pass straight between those and the solids, which can speed etching as well as growth, though a step's values are a lone adatom's. Other atoms first have to leave theirs.", "simulation": "Our own mean-field rate equations, with 15 sites a nm² and nothing fitted to measurements, ran from the clean face for up to 100 cycles. Residues can go on building up for thousands, so even a growth that isn't marked as still changing may later fall, or stop. By-products never return, one with a metal, Si or B but no C or H leaves no faster than its vapour pressure in that functional allows (where it isn't also a reactant, and the calculated solids and 100 Pa of O2 can make it up; RPBE's is often many powers of ten above the others', and can give false etching), and the face keeps its structure. In a cycle, residues stay on top and block the face, and a solid that their chemical potentials favour is only noted. The precursor was also run by itself, on the steps that all its cycles on this face share, and once more with its metal's carbides, nitrides, oxides and phosphides free to grow and one atomic layer of the film within reach. Any carbon of its own can also become graphite, with no barrier, in a third such run, and in no other. In those three its own O, and its N except on a nitride, are crowded as its other fragments are. No other solid has a surface of its own, so the model can miss the growth of an oxide that ends a real window. The cycles ended sooner only where they repeated exactly, or were very slow to integrate. Any others are marked as still changing if their deposit varied by over 5% plus 0.005 atoms a nm² in the last 30, unless they swing. A swing's mean can depend on the time steps. Bare foreign adatoms that are under 1e-20 a site name no solid, unless the face also holds islands of them, or bare carbon chains.", "crowding": "A fragment's binding weakens as in DFT's layers of it, or of one with the same two or more atoms other than H, and steeply beyond the densest, which a small cell can make too sharp for a large ligand. Any other, and NH3, is raised by the layer's spreading pressure times its van der Waals footprint, and if it's volatile by at most its binding. Any attraction in DFT's layers is left out, unless single atoms gather into islands. A gas with a calculated vapour pressure counts as volatile above 1e-4 Pa, a sharp switch that can itself start or stop the growth. Only this cycle's own layers lend their curves, so another cycle on this face may crowd the same fragment differently. A molecule that may lie on top of the layer takes almost no room, so one that evaporates slowly can pile up past a layer. A metal complex's saddle is raised as its reactants are, and any other by the mean of its two sides. There are no hydrogen bonds between unlike species, so NH3 and H2O are hindered too much. In 5678 of our rev-vdW-DF2 calculations of a fragment or a saddle in a layer of another, made after this rule was chosen, the mean rise was 0.52 eV, and 0.80 eV by this rule, whose mean error was 0.50 eV (77% of the rises' mean size). 40% of those layers were of O, CO, Cl or F, and 75% on pure metals. A full layer can jam, since a step's products need their whole size in it, which can give a false lack of growth. Growth can be very sensitive to those sizes: making one residue 7% smaller cut one cycle's a hundredfold, and giving fragments that differ only in H their own sizes, in place of one, moved some onsets by over 200 K, in several functionals alike. The model also assumes that H crowds only H, that bare metal atoms crowd only each other, that a co-reactant's own O, N, halogen, Si, B, Al or Zn species crowd only each other (but for O beside a halide or oxide precursor), and that all the rest crowd each other. In DFT's layers those groups do crowd each other. The assumption stands in for a real layer's defects and for reactions on top of it, so the groups' amounts can add up to more than a real face holds. One further run has a single group. Where a layer was calculated in two cells, and its lone fragment binds more strongly in the wider one than in the narrower, that gain is left out, as is any smaller repulsion."}, "checks_against_measurements": ["This model missed our pass mark against published processes (70% of each outcome right, and temperatures within 50 K, better than guessing their median and 75% in order). So did an earlier version, whose cases guided its changes. It ran at its own doses, on flat faces, and is fitted to no case, but wasn't built blind to any. Growth counted, self-limited or not, at any temperature that the paper tried, unless one foreign solid stayed favoured. The figures are rev-vdW-DF2's. Its new cases are too few for a pass. Of 6 processes that grew the metal, it grew it in 3, but all of those are just old cases with one more dose. In 6 that grew an oxide or a nitride, it grew no metal, but nothing else either. For 7 precursors, its temperatures of decomposition were a mean 219 K from the published ones (42% of the absolute temperature; +162 K with its sign), or 120 K (23%; +40 K) if their carbon can become graphite, against 85 K for guessing their median. Many of the published ones are only upper bounds, and one is disputed. On the old cases, which are no test of the changes, it grew the metal in 19 of the 24 that did (RPBE in 4, and rev-vdW-DF2 in 2 if every adsorbate crowds every other), and wrongly in 3 of the 11 that didn't. It was off by 78 K (16%; +58 K) in 18 lowest reported temperatures of growth, against 47 K for guessing, and by 267 K (50%; +255 K) in 8 of decomposition, or 126 K (24%; +37 K) with graphite, against 86 K. Temperatures outside 50 to 650 °C count as those ends, and without graphite 9 of the 15 precursors didn't decompose below 650 °C. Most of the processes that grew the metal burn the ligands of Ru, Rh or Ir, and none confirms the model's growth from a chloride, or of a silicide or an aluminide.", "The model also missed our pass mark on published processes for Co, Cu, Ni, Pt, W and four nitrides, with no silicide or aluminide among them. They were listed beforehand, but the model was then changed after runs on closely related cycles, and a few weren't calculated. In rev-vdW-DF2 it grew the metal in 13 of 15 that did (7 if every adsorbate crowds every other, and 4 in RPBE), though two of those were only a Cu precursor's own decomposition. The count stayed at 13 until more of nitrogen's steps were added, which made it 14, but that came after these results had been seen, so the gain is no test. It grew the metal in just 2 of 12 more that had been set aside as poorer tests. It grew a conducting nitride in 2 of 10 that did, and only from 450 °C. Of 28 that gave an oxide, another nitride or nothing, it wrongly grew the conductor in 11 (4 with that crowding), and nothing in 14. With O₂ or O₃ as the only co-reactant, all 12 processes of Co, Cu, Ni and W really gave oxides, but it gave the metal in 7. It was off by a mean 122 K (23% of the absolute temperature; +89 K with its sign) in 11 lowest reported temperatures of growth, most of all on the nitrides, against 79 K for guessing their median. In 11 temperatures of decomposition, many only bounds and none on Cu or Ni, it was off by 264 K (51%; +264 K), or 135 K (26%; +84 K) with graphite, against 66 K. Those figures count as 650 °C the 2 that didn't grow below that, and the 7 that didn't decompose (1 with graphite).", "Against the tabulated enthalpies of 26 whole reactions of 12 precursors (halides, carbonyls and RuO₄), for each molecule of precursor, the mean absolute error was 1.57 eV (47% of the mean size) in rev-vdW-DF2, 1.59 (47%) in r²SCAN+rVV10, 1.94 (57%) in optB88-vdW and 1.76 (52%) in RPBE. Every one was too far uphill in every method, so the methods' spread doesn't show this error. VASP repeated three of them in all but RPBE, and was a further 0.05 to 0.36 eV uphill (2% to 13% of the error). In rev-vdW-DF2, 93 differences between them of over 0.3 eV (5.1 on average) were 15% off, and 95% had the right sign. So rev-vdW-DF2 missed our pass mark (0.5 eV and 15%). For 3 that burn two precursors' ligands, the mean absolute error was 5.53 eV (8.9% of the mean size) in rev-vdW-DF2, 4.46 (7.1%) in r²SCAN+rVV10, 5.67 (9.1%) in optB88-vdW and 4.88 (7.8%) in RPBE. So rev-vdW-DF2 missed our pass mark (the same).", "Against 15 barriers of small molecules on Ru, Rh, Ir and NiAl, derived from measurements (three are those of functionals that match molecular beams, one of them RPBE), the mean absolute error was 0.41 eV (46% of the mean size) in rev-vdW-DF2, 0.50 (55%) in r²SCAN+rVV10, 0.35 (39%) in optB88-vdW and 0.16 (18%) in RPBE. On average rev-vdW-DF2 put the 7 from the gas 0.56 eV (77%) too low, the 5 splittings on the surface 0.29 eV (31%) too low and the 3 recombinations 0.28 eV (22%) too high. In rev-vdW-DF2, 29 differences between them of over 0.2 eV (0.87 on average) were 58% off, and 86% had the right sign. So rev-vdW-DF2 missed our pass mark (0.2 eV and 25%, with differences under 50% off and 85% right in sign). RPBE met it. Trends between faces are barely tested. No measured case had a halogen, a precursor or a large ligand, or was on Mo or a silicide.", "Against 9 binding energies of H, O and small molecules on Ru, Rh and Ir, derived from measurements, the mean absolute error was 0.33 eV (29% of the mean size) in rev-vdW-DF2, 0.49 (43%) in r²SCAN+rVV10, 0.33 (29%) in optB88-vdW and 0.29 (25%) in RPBE. In rev-vdW-DF2, all of them were too strong. RPBE's error is mostly that of NH₃ and two alkanes, which it binds too weakly or not at all. In rev-vdW-DF2, 7 differences between them of over 0.2 eV (0.61 on average) were 25% off, and 100% had the right sign. So rev-vdW-DF2 missed our pass mark (0.2 eV and 25%, with differences under 50% off and 85% right in sign). Trends between faces are barely tested. No measured case had a halogen, a precursor or a large ligand, or was on Mo or a compound."], "this_network": {"fragments": 48, "steps": {"with a saddle": 72, "with no saddle on their lowest proposed path": 1}, "layers": 11}, "how_steps_are_given": "Each functional's list is the reaction energy and the barrier (electronic, in eV), and log10 of the rate constant per second at 200, 300 and 400 °C. All are for the bare face, and count from reactants that lie apart, so crowding changes them. A rate is the constant times each reactant's coverage, and a landing's is for one site at its dose's pressure. The bonds and the prefactor are rev-vdW-DF2's, and the prefactor goes with the electronic barrier at 300 °C. The lists of fastest steps rank only scissions, chosen transfers and desorption, and not additions or most other reverse steps, which may be faster.", "cycle": {"simulation": "rev-vdW-DF2's at 325 °C", "outcome": "self-limited growth", "its last cycle's balance for each Ni atom, to two figures, without traces but with side reactions, which an endless supply of gas can make huge": "Ni(acac)2(g) + 1.7 H2(g) → Ni(s) + 1.6 C2H4(g) + 4 CO(g) + 2.7 CH4(g)", "route": "One closed route along that cycle's net flows, for one unit of Ni. Others run beside it, so its net reaction needn't be the balance. On balance this route takes up no H2.", "net": {"reaction": "Ni(acac)2(g) → Ni(s) + 5/2 C2H4(g) + 4 CO(g) + CH4(g)", "electronic energy, and free energy at 200, 300 and 400 °C with each gas at 1 bar, in eV": {"rev-vdW-DF2": [5.74, 0.29, -0.73, -1.74], "r²SCAN+rVV10": [6.41, 0.95, -0.07, -1.07], "optB88-vdW": [5.53, 0.07, -0.95, -1.95], "RPBE": [4.08, -1.37, -2.39, -3.4]}, "agreement": "The functionals agree on the sign at 300 °C, where they differ by up to 2.32 eV, or 224% of its mean size.", "by_other_methods": {"about": "Enthalpy at 298 K, partly from measurement. The gases and the solid's free atoms are in each method, in Gaussians, with rev-vdW-DF2's vibrations. The atoms condense by their elements' measured enthalpies of sublimation (CRC Handbook, 2000), and a compound forms from its elements in rev-vdW-DF2. It has no spin–orbit coupling, whose lowering of a heavy atom would put deposition further downhill. No rate or simulation uses it. Against the tabulated enthalpies of 12 reductions of gaseous halides and oxides by H₂, the mean absolute error was 0.46 eV (20% of the mean size) in ωB97M-V, 0.55 (23%) in ωB97M(2) and 0.35 (15%) in CCSD(T). So ωB97M-V missed our pass mark (0.5 eV and 15%). On the 26 reactions by which the slabs' methods were checked, the mean absolute error was 0.72 eV (21% of the mean size) in ωB97M-V, 0.85 (25%) in ωB97M(2) and 0.32 (9.4%) in CCSD(T). On the 3 that burn ligands, the mean absolute error was 1.68 eV (2.7% of the mean size) in ωB97M-V, 1.68 (2.7%) in ωB97M(2) and 0.32 (2.1%) in CCSD(T) (on the 1 that gave a value). No scored case had Rh or Ir. The double hybrid ωB97M(2) can break down on Ni and Co complexes: it gives 4.0 eV for Ni(CO)4 → Ni + 4 CO, over twice CCSD(T)'s 1.9. No scored case had Co.", "enthalpy_at_25_°C_eV": {"CCSD(T)": 3.63, "ωB97M-V": 3.62, "ωB97M(2)": 4.17}}}, "doses": [{"dose": "Ni(acac)2", "sum": "Ni(acac)2(g) → Ni(s) + 4 CO(g) + 7 H2(g) + 3 C2*", "steps": [{"step": "Ni(acac)2(g) → Ni(acac)2*", "rev-vdW-DF2": [-2.17, 0.0, 3.7, 3.7, 3.6], "r²SCAN+rVV10": [-2.93, 0.0, 3.7, 3.7, 3.6], "optB88-vdW": [-2.18, 0.0, 3.7, 3.7, 3.6], "RPBE": [1.53, 1.53, -20.2, -17.4, -15.4]}, {"step": "Ni(acac)2* → Ni(CH3C(O)CHC(CH2)O)(acac)* + H*", "rev-vdW-DF2": [-0.3, 0.44, 10.3, 10.9, 11.4], "r²SCAN+rVV10": [-0.62, 0.17, 13.0, 13.1, 13.1], "optB88-vdW": [-0.28, 0.49, 9.8, 10.5, 11.0], "RPBE": [-0.27, 0.43, 10.5, 11.1, 11.5], "bonds_at_the_saddle": "C–H 1.45 Å", "log10_prefactor": 14.8}, {"step": "Ni(CH3C(O)CHC(CH2)O)(acac)* → Ni(acac)* + CH3C(O)CHC(CH2)O*", "rev-vdW-DF2": [0.56, 0.98, 3.1, 5.0, 6.2], "r²SCAN+rVV10": [0.72, 1.06, 2.3, 4.2, 5.6], "optB88-vdW": [0.54, 0.96, 3.4, 5.2, 6.4], "RPBE": [-0.55, 0.63, 6.8, 8.0, 8.8], "bonds_at_the_saddle": "Ni–O 2.53 Å", "log10_prefactor": 13.6}, {"step": "Ni(acac)* → Ni(CH3C(O)CHC(CH2)O)* + H*", "rev-vdW-DF2": [-0.26, 0.46, 8.8, 9.4, 9.8], "r²SCAN+rVV10": [-0.41, 0.36, 9.8, 10.2, 10.5], "optB88-vdW": [-0.16, 0.6, 7.3, 8.1, 8.7], "RPBE": [0.6, 1.32, -0.3, 1.8, 3.3], "bonds_at_the_saddle": "C–H 1.45 Å", "log10_prefactor": 13.4}, {"step": "Ni(CH3C(O)CHC(CH2)O)* → Ni* + CH3C(O)CHC(CH2)O*", "rev-vdW-DF2": [0.57, 0.85, 4.1, 5.7, 6.8], "r²SCAN+rVV10": [0.6, 0.94, 3.2, 4.9, 6.1], "optB88-vdW": [0.65, 0.84, 4.2, 5.8, 6.8], "RPBE": [0.79, 0.92, 3.3, 5.0, 6.2], "bonds_at_the_saddle": "Ni–O 2.52 Å", "log10_prefactor": 13.1}, {"step": "CH3C(O)CHC(CH2)O* → CH2C(O)CHC(CH2)O* + H*", "times": "2", "rev-vdW-DF2": [-0.03, 0.59, 7.7, 8.6, 9.2], "r²SCAN+rVV10": [-0.01, 0.77, 5.8, 7.0, 7.9], "optB88-vdW": [0.06, 0.66, 7.0, 8.0, 8.7], "RPBE": [0.25, 0.73, 6.3, 7.4, 8.2], "bonds_at_the_saddle": "C–H 1.47 Å", "log10_prefactor": 13.8}, {"step": "CH2C(O)CHC(CH2)O* → CH2C(O)CHCO* + CH2*", "times": "2", "rev-vdW-DF2": [0.37, 0.98, 4.1, 5.8, 7.0], "r²SCAN+rVV10": [0.48, 1.06, 3.2, 5.1, 6.4], "optB88-vdW": [0.49, 1.02, 3.7, 5.4, 6.7], "RPBE": [0.43, 0.96, 4.3, 5.9, 7.1], "bonds_at_the_saddle": "C–C 2.04 Å", "log10_prefactor": 14.4}, {"step": "CH2C(O)CHCO* → CH2C(CH)O* + CO*", "times": "2", "rev-vdW-DF2": [-0.39, 0.61, 7.4, 8.5, 9.2], "r²SCAN+rVV10": [-0.12, 0.84, 4.9, 6.4, 7.5], "optB88-vdW": [-0.4, 0.62, 7.3, 8.4, 9.2], "RPBE": [-0.54, 0.52, 8.3, 9.2, 9.9], "bonds_at_the_saddle": "C–C 1.86 Å", "log10_prefactor": 13.8}, {"step": "CH2C(CH)O* → CH2CO* + CH*", "times": "2", "rev-vdW-DF2": [-0.19, 0.53, 8.0, 9.0, 9.7], "r²SCAN+rVV10": [0.01, 0.6, 7.3, 8.4, 9.2], "optB88-vdW": [-0.16, 0.54, 7.9, 8.9, 9.6], "RPBE": [-0.27, 0.49, 8.5, 9.4, 10.0], "bonds_at_the_saddle": "C–C 1.92 Å", "log10_prefactor": 13.7}, {"step": "CH2CO* → CHCO* + H*", "times": "2", "rev-vdW-DF2": [-0.42, 0.43, 10.0, 10.6, 11.0], "r²SCAN+rVV10": [-0.39, 0.49, 9.4, 10.1, 10.6], "optB88-vdW": [-0.33, 0.55, 8.8, 9.6, 10.2], "RPBE": [-0.35, 0.49, 9.4, 10.0, 10.5], "bonds_at_the_saddle": "C–H 1.39 Å", "log10_prefactor": 14.4}, {"step": "CHCO* → CO* + CH*", "times": "2", "rev-vdW-DF2": [-0.83, 0.31, 10.2, 10.8, 11.2], "r²SCAN+rVV10": [-0.58, 0.49, 8.3, 9.2, 9.8], "optB88-vdW": [-0.88, 0.3, 10.3, 10.9, 11.2], "RPBE": [-0.91, 0.24, 10.9, 11.4, 11.7], "bonds_at_the_saddle": "C–C 1.80 Å", "log10_prefactor": 13.5}, {"step": "CO* → CO(g)", "times": "4", "rev-vdW-DF2": [2.01, 2.01, -4.7, -1.1, 1.4], "r²SCAN+rVV10": [2.03, 2.03, -4.9, -1.3, 1.2], "optB88-vdW": [1.93, 1.93, -3.9, -0.4, 2.0], "RPBE": [1.48, 1.48, 1.0, 3.6, 5.4], "log10_prefactor": 16.5}, {"step": "CH2* → CH* + H*", "times": "2", "rev-vdW-DF2": [-0.38, 0.29, 10.8, 11.2, 11.5], "r²SCAN+rVV10": [-0.29, 0.35, 10.0, 10.6, 11.0], "optB88-vdW": [-0.36, 0.31, 10.5, 10.9, 11.3], "RPBE": [-0.33, 0.32, 10.4, 10.9, 11.3], "bonds_at_the_saddle": "C–H 1.67 Å", "log10_prefactor": 13.7}, {"step": "2 CH* → C2H2*", "times": "3", "rev-vdW-DF2": [-0.32, 0.75, 5.0, 6.5, 7.4], "r²SCAN+rVV10": [-0.52, 0.66, 6.0, 7.3, 8.1], "optB88-vdW": [-0.28, 0.78, 4.6, 6.1, 7.2], "RPBE": [-0.31, 0.78, 4.7, 6.2, 7.2], "bonds_at_the_saddle": "C–C 1.90 Å", "log10_prefactor": 13.0}, {"step": "C2H2* → CHC* + H*", "times": "3", "rev-vdW-DF2": [0.31, 1.13, 2.9, 4.8, 6.1], "r²SCAN+rVV10": [0.29, 1.13, 2.9, 4.8, 6.2], "optB88-vdW": [0.34, 1.17, 2.4, 4.4, 5.8], "RPBE": [0.39, 1.24, 1.7, 3.9, 5.3], "bonds_at_the_saddle": "C–H 1.77 Å", "log10_prefactor": 14.7}, {"step": "CHC* → C2* + H*", "times": "3", "rev-vdW-DF2": [0.51, 1.3, 1.0, 3.1, 4.7], "r²SCAN+rVV10": [0.42, 1.28, 1.2, 3.3, 4.8], "optB88-vdW": [0.53, 1.35, 0.4, 2.6, 4.2], "RPBE": [0.57, 1.35, 0.4, 2.7, 4.3], "bonds_at_the_saddle": "C–H 1.46 Å", "log10_prefactor": 14.5}, {"step": "2 H* → H2*, with no saddle by assumption", "times": "7", "note": "Many starts of H2* fell apart as they relaxed on the learned potential PET-MAD, so the simulation lets it split and rejoin with no saddle, beside any path that has one. DFT didn't test that.", "reaction_energy_eV": {"rev-vdW-DF2": 0.82, "r²SCAN+rVV10": 0.85, "optB88-vdW": 0.79, "RPBE": 0.76}}, {"step": "H2* → H2(g)", "times": "7", "rev-vdW-DF2": [0.26, 0.26, 11.8, 12.2, 12.4], "r²SCAN+rVV10": [0.35, 0.35, 10.9, 11.4, 11.7], "optB88-vdW": [0.2, 0.2, 12.5, 12.7, 12.9], "RPBE": [0.0, 0.0, 13.0, 13.1, 13.1], "log10_prefactor": 14.4}, {"step": "Ni* → Ni(s)", "reaction_energy_eV": {"rev-vdW-DF2": -1.17, "r²SCAN+rVV10": -1.26, "optB88-vdW": -1.11, "RPBE": -1.05}}]}, {"dose": "H2", "sum": "7 H2(g) + 3 C2* → 5/2 C2H4(g) + CH4(g)", "steps": [{"step": "H2(g) → H2*", "times": "7", "rev-vdW-DF2": [-0.26, 0.0, 5.8, 5.7, 5.7], "r²SCAN+rVV10": [-0.35, 0.0, 5.8, 5.7, 5.7], "optB88-vdW": [-0.2, 0.0, 5.8, 5.7, 5.7], "RPBE": [0.0, 0.0, 4.2, 4.4, 4.5]}, {"step": "H2* → 2 H*, with no saddle by assumption", "times": "7", "note": "Many starts of H2* fell apart as they relaxed on the learned potential PET-MAD, so the simulation lets it split and rejoin with no saddle, beside any path that has one. DFT didn't test that.", "reaction_energy_eV": {"rev-vdW-DF2": -0.82, "r²SCAN+rVV10": -0.85, "optB88-vdW": -0.79, "RPBE": -0.76}}, {"step": "C2* + H* → CHC*", "times": "3", "rev-vdW-DF2": [-0.51, 0.79, 5.5, 6.9, 7.9], "r²SCAN+rVV10": [-0.42, 0.86, 4.7, 6.3, 7.4], "optB88-vdW": [-0.53, 0.82, 5.1, 6.6, 7.6], "RPBE": [-0.57, 0.78, 5.6, 7.0, 7.9], "bonds_at_the_saddle": "C–H 1.46 Å", "log10_prefactor": 13.8}, {"step": "CHC* + H* → C2H2*", "times": "3", "rev-vdW-DF2": [-0.31, 0.82, 5.1, 6.6, 7.7], "r²SCAN+rVV10": [-0.29, 0.84, 4.9, 6.5, 7.6], "optB88-vdW": [-0.34, 0.83, 4.9, 6.5, 7.6], "RPBE": [-0.39, 0.85, 4.8, 6.3, 7.5], "bonds_at_the_saddle": "C–H 1.77 Å", "log10_prefactor": 13.8}, {"step": "C2H2* + H* → CH2CH*", "times": "5/2", "rev-vdW-DF2": [0.68, 0.93, 3.0, 4.7, 6.0], "r²SCAN+rVV10": [0.66, 0.91, 3.1, 4.8, 6.0], "optB88-vdW": [0.59, 0.93, 3.0, 4.7, 6.0], "RPBE": [0.53, 0.88, 3.4, 5.1, 6.3], "bonds_at_the_saddle": "C–H 1.27 Å", "log10_prefactor": 12.9}, {"step": "CH2CH* + H* → C2H4*", "times": "5/2", "rev-vdW-DF2": [-0.02, 0.58, 7.2, 8.3, 9.1], "r²SCAN+rVV10": [-0.04, 0.58, 7.2, 8.4, 9.1], "optB88-vdW": [-0.08, 0.58, 7.1, 8.3, 9.1], "RPBE": [-0.13, 0.57, 7.3, 8.4, 9.2], "bonds_at_the_saddle": "C–H 1.75 Å", "log10_prefactor": 13.4}, {"step": "C2H4* → C2H4(g)", "times": "5/2", "rev-vdW-DF2": [1.1, 1.1, 5.0, 7.0, 8.3], "r²SCAN+rVV10": [1.29, 1.29, 3.0, 5.3, 6.9], "optB88-vdW": [1.01, 1.01, 5.9, 7.8, 9.0], "RPBE": [0.24, 0.24, 13.0, 13.1, 13.1], "log10_prefactor": 16.7}, {"step": "C2H2* → 2 CH*", "times": "1/2", "rev-vdW-DF2": [0.32, 1.07, 2.0, 4.0, 5.3], "r²SCAN+rVV10": [0.52, 1.18, 0.8, 2.9, 4.4], "optB88-vdW": [0.28, 1.07, 2.0, 4.0, 5.3], "RPBE": [0.31, 1.09, 1.8, 3.8, 5.2], "bonds_at_the_saddle": "C–C 1.90 Å", "log10_prefactor": 13.3}, {"step": "CH* + H* → CH2*", "rev-vdW-DF2": [0.38, 0.66, 6.4, 7.7, 8.6], "r²SCAN+rVV10": [0.29, 0.65, 6.6, 7.9, 8.7], "optB88-vdW": [0.36, 0.67, 6.3, 7.6, 8.5], "RPBE": [0.33, 0.65, 6.6, 7.9, 8.7], "bonds_at_the_saddle": "C–H 1.67 Å", "log10_prefactor": 13.6}, {"step": "CH2* + H* → CH3*", "rev-vdW-DF2": [-0.02, 0.63, 6.8, 8.0, 8.9], "r²SCAN+rVV10": [-0.12, 0.62, 6.9, 8.1, 8.9], "optB88-vdW": [-0.07, 0.63, 6.8, 8.0, 8.9], "RPBE": [-0.12, 0.61, 7.0, 8.2, 9.0], "bonds_at_the_saddle": "C–H 1.74 Å", "log10_prefactor": 13.5}, {"step": "CH3* + H* → CH4*", "rev-vdW-DF2": [0.14, 0.92, 4.3, 6.1, 7.4], "r²SCAN+rVV10": [0.25, 1.09, 2.4, 4.6, 6.1], "optB88-vdW": [-0.02, 0.85, 5.0, 6.7, 7.9], "RPBE": [-0.42, 0.72, 6.4, 7.8, 8.9], "bonds_at_the_saddle": "C–H 1.56 Å", "log10_prefactor": 14.1}, {"step": "CH4* → CH4(g)", "rev-vdW-DF2": [0.13, 0.13, 11.5, 11.5, 11.5], "r²SCAN+rVV10": [0.16, 0.16, 11.1, 11.2, 11.3], "optB88-vdW": [0.17, 0.17, 11.0, 11.1, 11.2], "RPBE": [-0.08, 0.0, 13.0, 13.1, 13.0], "log10_prefactor": 12.7}]}]}, "competing_reactions": {"fastest_steps_of_each_reactant_and_ligand": {"Ni(acac)2*": [{"step": "Ni(acac)2* → Ni(CH3C(O)CHC(CH2)O)(acac)* + H*", "values": "as above"}, {"step": "Ni(acac)2* → Ni(acac)* + acac*", "note": "Its lowest proposed path only rose, with no saddle, so the barrier is a lower bound for that path.", "rev-vdW-DF2": [0.31, 0.6, 7.4, 8.6, 9.4], "r²SCAN+rVV10": [0.21, 0.39, 9.7, 10.5, 11.1], "optB88-vdW": [0.26, 0.52, 8.3, 9.3, 10.0], "RPBE": [-0.87, 0.25, 11.2, 11.7, 12.1], "log10_prefactor": 13.9}, {"step": "Ni(acac)2* + H* → Ni(acac)* + Hacac*", "note": "Its top is the highest of several saddles.", "rev-vdW-DF2": [0.78, 1.18, 0.7, 3.1, 4.9], "r²SCAN+rVV10": [0.92, 1.28, -0.3, 2.3, 4.2], "optB88-vdW": [0.71, 1.09, 1.6, 3.9, 5.5], "RPBE": [-0.58, 0.56, 7.3, 8.6, 9.5], "bonds_at_the_saddle": "Ni–O 2.45 Å, O–H 0.99 Å", "log10_prefactor": 13.6}, {"step": "Ni(acac)2* → Ni(acac)2(g)", "rev-vdW-DF2": [2.17, 2.17, -2.7, 1.5, 4.3], "r²SCAN+rVV10": [2.93, 2.93, -10.7, -5.2, -1.3], "optB88-vdW": [2.18, 2.18, -2.7, 1.4, 4.3], "RPBE": [-1.53, 0.0, 13.0, 13.1, 13.1], "log10_prefactor": 20.6}], "H2*": [{"step": "H2* → 2 H*", "rev-vdW-DF2": [-0.82, 0.07, 13.0, 13.1, 13.1], "r²SCAN+rVV10": [-0.85, 0.07, 13.0, 13.1, 13.1], "optB88-vdW": [-0.79, 0.1, 12.8, 12.9, 12.9], "RPBE": [-0.76, 0.09, 12.9, 13.0, 13.0], "bonds_at_the_saddle": "H–H 1.13 Å", "log10_prefactor": 13.7}, {"step": "H2* → H2(g)", "values": "as above"}], "acac*": [{"step": "acac* → CH3C(O)CHC(CH2)O* + H*", "rev-vdW-DF2": [-0.05, 0.72, 7.3, 8.4, 9.2], "r²SCAN+rVV10": [-0.11, 0.85, 5.8, 7.2, 8.2], "optB88-vdW": [0.0, 0.74, 7.0, 8.2, 9.0], "RPBE": [0.05, 0.65, 7.9, 8.9, 9.7], "bonds_at_the_saddle": "C–H 1.47 Å", "log10_prefactor": 14.7}]}, "the_precursor_alone": {"about": "One dose and purge of the precursor on the clean face at 400 °C, in rev-vdW-DF2's simulation.", "gases_given_off_less_taken_up_per_nm2": {"H2(g)": 11, "CO(g)": 6.3, "Ni(acac)2(g)": -1.6, "CH2CO(g)": 0.056}, "left_on_each_nm2": {"C2*": 4.7, "C*": 0.093}, "one_of_its_routes": "Ni(acac)2(g) → Ni(s) + 4 CO(g) + 7 H2(g) + 3 C2*", "steps": [{"step": "Ni(acac)2(g) → Ni(acac)2*", "values": "as above"}, {"step": "Ni(acac)2* → Ni(CH3C(O)CHC(CH2)O)(acac)* + H*", "values": "as above"}, {"step": "Ni(CH3C(O)CHC(CH2)O)(acac)* → Ni(acac)* + CH3C(O)CHC(CH2)O*", "values": "as above"}, {"step": "Ni(acac)* → Ni(CH3C(O)CHC(CH2)O)* + H*", "values": "as above"}, {"step": "Ni(CH3C(O)CHC(CH2)O)* → Ni* + CH3C(O)CHC(CH2)O*", "values": "as above"}, {"step": "CH3C(O)CHC(CH2)O* → CH2C(O)CHC(CH2)O* + H*", "times": "2", "values": "as above"}, {"step": "CH2C(O)CHC(CH2)O* → CH2C(O)CHCO* + CH2*", "times": "2", "values": "as above"}, {"step": "CH2C(O)CHCO* → CH2C(CH)O* + CO*", "times": "2", "values": "as above"}, {"step": "CH2C(CH)O* → CH2CO* + CH*", "times": "2", "values": "as above"}, {"step": "CH2CO* → CHCO* + H*", "times": "2", "values": "as above"}, {"step": "CHCO* → CO* + CH*", "times": "2", "values": "as above"}, {"step": "CO* → CO(g)", "times": "4", "values": "as above"}, {"step": "CH2* → CH* + H*", "times": "2", "values": "as above"}, {"step": "2 CH* → C2H2*", "times": "3", "values": "as above"}, {"step": "C2H2* → CHC* + H*", "times": "3", "values": "as above"}, {"step": "CHC* → C2* + H*", "times": "3", "values": "as above"}, {"step": "2 H* → H2*, with no saddle by assumption", "times": "7", "values": "as above"}, {"step": "H2* → H2(g)", "times": "7", "values": "as above"}, {"step": "Ni* → Ni(s)", "values": "as above"}]}, "by_thermodynamics": {"about": "Each reactant's most favourable overall reaction by itself or with the film, whatever its rate, among the calculated solids and this network's gases, by rev-vdW-DF2's free energy at 300 °C.", "Ni(acac)2": {"reaction": "Ni(acac)2(g) → Ni(s) + 9/2 C(s) + 2 CO2(g) + 7/2 CH4(g)", "electronic energy, and free energy at 200, 300 and 400 °C with each gas at 1 bar, in eV": {"rev-vdW-DF2": [-2.75, -5.83, -6.41, -6.97], "r²SCAN+rVV10": [-2.54, -5.63, -6.2, -6.77], "optB88-vdW": [-2.71, -5.79, -6.37, -6.93], "RPBE": [-3.05, -6.14, -6.71, -7.27]}, "agreement": "The functionals agree on the sign at 300 °C, where they differ by up to 0.51 eV, or 8% of its mean size."}, "H2": "none"}, "decomposition_in_the_gas": {"method": "Single points in Gaussian bases in our DFT code, on PBE0-D3(BJ) structures, for the single steps that a search with the learned potential OrbMol-v2 found likeliest. Saddles have transition-state theory's rates, and bonds that break without one a ceiling, from rejoining at every collision. The rates are for 10 Pa of the vapour in 100 Pa of N2, and are forward ones alone, so less is lost where the products rejoin. Surfaces, chains and routes of several steps aren't counted, and can be far faster. Against 5 measured rates of silanes' and aluminium alkyls' eliminations at high pressure, the rates were off by a mean factor of 18.1 in ωB97M-V, 19.8 in PBE0-D3(BJ) and 86.0 in r²SCAN-D4. As free-energy barriers, in ωB97M-V, 8 differences between them of over 0.2 eV (0.68 on average) were 29% off, and 100% had the right sign. So ωB97M-V missed our pass mark (tenfold, with differences under 50% off and 85% right in sign). No transition metal's rate was checked, nor the slowing at low pressure. These rates aren't in the simulation.", "Ni(acac)2": {"fastest_at_400_°C": "Ni(acac)2 → Ni(acac)(CH3) + CH3C(O)CHCO", "doubts": ["Some of these results are doubtful; see the notes after them."], "log10 of a ceiling on the calculated channels' forward rate per second at 200, 300 and 400 °C": {"ωB97M-V": [-10.2, -6.0, -3.0], "PBE0-D3(BJ)": [-9.4, -5.3, -2.4], "r²SCAN-D4": [-10.0, -4.3, -0.3], "ωB97M(2)": [-12.4, -6.2, -1.9], "CCSD(T)": [-10.5, -4.7, -0.6]}, "notes_on_the_results": {"doubts": ["The fastest channel, Ni(acac)2 → Ni(acac)(CH3) + CH3C(O)CHCO, needs a change of spin, so its real rate may be lower by many powers of ten.", "ωB97M-V's barrier of Ni(acac)2 → Ni(acac)(CH3) + CH3C(O)CHCO is 31 kJ/mol above CCSD(T)'s 192 (both electronic), so the main value is unsure."]}}, "H2": {"fastest_at_400_°C": "H2 → 2 H", "log10 of a ceiling on the calculated channels' forward rate per second at 200, 300 and 400 °C": {"ωB97M-V": [-39.8, -31.6, -25.8], "PBE0-D3(BJ)": [-38.0, -30.1, -24.5], "r²SCAN-D4": [-39.4, -31.3, -25.6], "ωB97M(2)": [-39.8, -31.6, -25.8], "CCSD(T)": [-40.2, -31.9, -26.1]}}}}, "simulated_growth": {"about": "Simulated every 25 °C. Growth is the metal's atoms a nm² in the last cycle, and counts from 0.15. It's unlimited, as in chemical vapour deposition, if it's over 30 or if a dose of the precursor by itself still deposits over a quarter as much after 200 to 1,900 s of it, on the shared steps, which lack any traps or routes that this cycle's add. That deposit may then still be changing, by tenfold or more. What one reactant deposits otherwise is named at about that share, and etching is a net loss of the metal. Such rates assume an endless supply of gas. Self-limited growth needn't be saturated, since the cycle may clear the residues that stop a reactant by itself. A window is where growth is self-limited, the metal's share of the deposit is within 9 at.% of the film's, the precursor doesn't go on depositing with its residues, and no foreign solid is named. One is named only if it's favoured at the end of every dose (in unlimited growth, of the precursor's), among the elements and the incomplete set of compounds, nearly all binary, that were calculated. The face also has to hold over one atom a nm² of each of its foreign elements, even if only in whole ligands, so a solid may be favoured within a window too. Of several, the one that gains most for each of its atoms is named, though another may be more stable. All four functionals put every checked deposition from a halide, a carbonyl or RuO4 too far uphill, by about half of its enthalpy's mean size, so a lack of growth, or etching, may be false even where they agree.", "doubt": "With no Hubbard U, rev-vdW-DF2 forms NiO from its elements with a static energy of -1.50 eV, 40% less in size than r²SCAN+rVV10's -2.51, so it may miss an oxide. The precursor's carbon has no sink in the model's main runs, so any that stays shuts the face, and limits the growth by assumption. A lack of deposition by the precursor alone, or a window's upper end, is therefore no sign that it's stable. In the other limit, if its carbon can also become graphite with no barrier, which may be too easy, the precursor alone first goes on depositing at 225 °C in rev-vdW-DF2. Only bare C atoms and chains become graphite, so any other fragments can jam the face, and delay that by over 100 K.", "rev-vdW-DF2": {"outcomes": {"50 to 150 °C": "no growth of Ni, with solid C favoured", "175 to 200 °C": "no growth of Ni", "225 to 650 °C": "self-limited growth"}, "°C": [100, 150, 200, 250, 300, 350, 400], "Ni in a cycle": [0, 0, 0.093, 1.1, 1.6, 1.6, 1.6], "Ni from the precursor alone, with no sink for its carbon": [0, 0, 0, 0, 0, 0, 0], "Ni from the precursor alone, if its residues can form solids, and its carbon graphite, with no barrier": [0, 0, 0.069, 2.1, 30, 280, 1900], "C left in broken ligands by its first dose": [9.5, 9.5, 9.4, 9.0, 9.5, 9.5, 9.5], "at_200_°C_where_the_cycles_give_no_growth": {"left_on_each_nm2": {"CO*": 8.8}, "most_limiting_step": "CO* → CO(g), in the dose and purge of Ni(acac)2. Its barrier on the bare face is 2.01 eV. Made ten times faster both ways, it raises the growth a few cycles later from 0.093 to 0.46, the most of 16 tried that pile up no residue. Over the last 20 of 200 more cycles the mean growth is 0.47 with that haste, and 0.093 without."}}, "r²SCAN+rVV10": {"outcomes": {"50 to 175 °C": "no growth of Ni", "200 to 650 °C": "self-limited growth"}, "°C": [100, 150, 200, 250, 300, 350, 400], "Ni in a cycle": [0, 0.013, 0.43, 1.6, 1.6, 1.6, 1.6], "Ni from the precursor alone, with no sink for its carbon": [0, 0, 0, 0, 0, 0, 0], "Ni from the precursor alone, if its residues can form solids, and its carbon graphite, with no barrier": [0, 0.014, 0.41, 8.4, 110, 990, 6300], "C left in broken ligands by its first dose": [8.1, 9.5, 9.5, 9.5, 9.5, 9.5, 9.5], "at_175_°C_where_the_cycles_give_no_growth": {"left_on_each_nm2": {"CO*": 8.9}, "most_limiting_step": "CO* → CO(g), in the dose and purge of Ni(acac)2. Its barrier on the bare face is 2.03 eV. Made ten times faster both ways, it raises the growth a few cycles later from 0.086 to 0.4, the most of 16 tried that pile up no residue. Over the last 20 of 200 more cycles the mean growth is 0.4 with that haste, and 0.086 without."}}, "optB88-vdW": {"outcomes": {"50 to 175 °C": "no growth of Ni, with solid C favoured", "200 to 650 °C": "self-limited growth"}, "°C": [100, 150, 200, 250, 300, 350, 400], "Ni in a cycle": [0.0052, 0.011, 0.38, 1.7, 1.7, 1.7, 1.7], "Ni from the precursor alone, with no sink for its carbon": [0, 0, 0, 0, 0, 0, 0], "Ni from the precursor alone, if its residues can form solids, and its carbon graphite, with no barrier": [0, 0.018, 0.35, 8.0, 100, 850, 5300], "C left in broken ligands by its first dose": [9.7, 9.5, 9.4, 9.4, 9.5, 9.5, 9.5], "at_175_°C_where_the_cycles_give_no_growth": {"left_on_each_nm2": {"CO*": 8.9}, "most_limiting_step": "CO* → CO(g), in the dose and purge of Ni(acac)2. Its barrier on the bare face is 1.93 eV. Made ten times faster both ways, it raises the growth a few cycles later from 0.075 to 0.39, the most of 22 tried that pile up no residue. Over the last 20 of 200 more cycles the mean growth is 0.39 with that haste, and 0.075 without."}}, "RPBE": {"outcomes": {"50 to 650 °C": "no growth of Ni"}, "°C": [100, 150, 200, 250, 300, 350, 400], "Ni in a cycle": [0, 0, 0, 0, 0, 0, 0], "Ni from the precursor alone, with no sink for its carbon": [0, 0, 0, 0, 0, 0, 0], "Ni from the precursor alone, if its residues can form solids, and its carbon graphite, with no barrier": [0, 0, 0, 0, 0, 0, 0], "C left in broken ligands by its first dose": [0, 0, 0, 0, 0, 0, 0], "at_400_°C_where_the_cycles_give_no_growth": {"left_on_each_nm2": {}}}, "rev-vdW-DF2, if every adsorbate crowds every other": {"50 to 150 °C": "no growth of Ni, with solid C favoured", "175 to 200 °C": "self-limited growth, with solid C favoured", "225 to 650 °C": "self-limited growth"}}, "one_simulated_cycle": {"about": "Cycle 3 of rev-vdW-DF2's simulation at 325 °C, on each nm². Only the largest amounts are given.", "doses": [{"dose": "Ni(acac)2", "gases_given_off_less_taken_up": {"H2(g)": 11, "CO(g)": 6.3, "Ni(acac)2(g)": -1.6, "CH2CO(g)": 0.034}, "left_after_its_purge": {"C2*": 4.2, "CHC*": 0.48, "C*": 0.056}}, {"dose": "H2", "gases_given_off_less_taken_up": {"H2(g)": -14, "CH4(g)": 4.3, "C2H4(g)": 2.6}, "left_after_its_purge": {}}]}, "simulated_window_up_to_400_°C": {"rev-vdW-DF2": "225 to 400 °C", "r²SCAN+rVV10": "200 to 400 °C", "optB88-vdW": "200 to 400 °C", "RPBE": "none", "agreement": "The functionals disagree on whether there is one.", "rev-vdW-DF2, if every adsorbate crowds every other": "225 to 400 °C", "what the precursor's own deposition leaves of each window if its carbon can also become graphite with no barrier": {"rev-vdW-DF2": "none", "r²SCAN+rVV10": "none", "optB88-vdW": "none"}, "caveat": "Within rev-vdW-DF2's window, a long dose of the precursor by itself favours solid C. It might go on decomposing on that solid, which the model can't show, so a real window may end far lower.", "solids_within_a_cycle": "At 325 °C rev-vdW-DF2 favours solid C after Ni(acac)2, by 1.01 eV an atom. The model keeps such atoms on top, for another dose to remove, so a real film may be less pure, or that solid."}}